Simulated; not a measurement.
{"material": "amorphous Hf₇₆Al₁₂Zr₁₂ oxide", "nominal_atomic_percent": {"Al": 4.08, "Hf": 25.85, "O": 65.99, "Zr": 4.08}, "how_its_cells_were_made": "The learned potential PET-MAD-S 1.6 cooled 6 melts of about 99 atoms (starting temperature 4000 to 4500 K) at 87 to 99 K/ps, with its pressure corrected to DFT's, to 45% of their starting temperature, and then to 300 K in a few ps. VASP, in r²SCAN+rVV10 without spin, then relaxed each glass's atoms and volume at 0 K. Springs kept the hot anions from pairing. So fast a quench leaves more disorder than a real glass has, and the composition may really crystallise or unmix.", "cell": "Number 5 of 6. One cell's values scatter about the glass's.", "atoms_in_the_cell": {"Al": 4, "Hf": 25, "O": 64, "Zr": 4}, "structure": {"method": "A learned potential's quench, last relaxed in r²SCAN+rVV10 by our DFT code.", "cubic_cell_side_angstrom": 10.545, "positions_angstrom": {"Al": [[7.55, 4.53, 0.97], [7.72, 9.69, 2.33], [10.45, 7.15, 5.45], [0.12, 9.48, 3.14]], "Hf": [[9.16, 10.0, 5.6], [6.92, 2.4, 5.52], [4.88, 5.9, 9.09], [0.14, 7.39, 8.62], [9.94, 4.19, 5.84], [5.72, 0.97, 0.21], [9.06, 2.18, 3.3], [4.1, 4.46, 6.03], [2.91, 2.9, 0.61], [2.77, 7.52, 4.17], [5.66, 6.98, 1.94], [1.92, 4.61, 8.5], [2.51, 9.48, 6.71], [7.7, 7.71, 10.09], [6.51, 9.97, 7.9], [5.47, 3.21, 2.58], [7.69, 6.96, 7.08], [0.06, 1.13, 7.97], [7.0, 5.51, 4.5], [3.25, 10.35, 2.21], [1.54, 1.56, 4.92], [5.78, 9.38, 4.75], [2.48, 7.03, 0.86], [7.51, 3.13, 8.81], [2.62, 10.28, 9.78]], "O": [[3.67, 4.12, 2.22], [6.43, 3.12, 0.71], [9.7, 8.02, 6.89], [1.23, 3.71, 1.58], [2.69, 3.37, 4.93], [6.16, 5.83, 6.28], [8.29, 3.87, 4.56], [0.44, 0.06, 9.67], [0.42, 2.72, 6.76], [8.72, 6.14, 5.51], [0.62, 10.5, 6.24], [3.57, 5.8, 7.59], [2.15, 0.72, 8.06], [9.62, 8.39, 10.06], [4.48, 1.74, 1.64], [6.91, 2.05, 3.47], [6.35, 1.37, 8.76], [6.06, 0.51, 6.1], [0.54, 5.57, 4.8], [6.15, 4.53, 8.81], [8.89, 3.86, 1.99], [7.22, 8.79, 6.36], [3.91, 7.83, 2.48], [8.83, 0.06, 7.54], [8.68, 1.45, 5.31], [9.17, 1.85, 9.44], [1.71, 6.42, 2.59], [5.6, 3.94, 4.56], [4.44, 10.01, 0.37], [9.44, 9.46, 1.86], [0.2, 3.12, 4.14], [8.63, 4.25, 10.08], [2.19, 0.96, 0.77], [3.01, 3.32, 7.41], [6.26, 7.37, 3.91], [7.67, 9.85, 4.04], [9.93, 8.43, 4.34], [8.2, 3.46, 7.02], [1.82, 8.64, 8.44], [1.56, 7.87, 5.78], [3.96, 1.76, 9.63], [1.84, 9.23, 3.3], [6.84, 6.08, 0.34], [7.0, 8.34, 1.46], [10.35, 0.5, 3.89], [5.4, 2.97, 6.77], [6.5, 5.1, 2.49], [3.19, 0.73, 5.86], [4.41, 9.98, 8.03], [6.26, 7.65, 8.56], [1.2, 3.08, 9.6], [5.02, 10.18, 3.2], [0.36, 5.51, 7.48], [7.38, 0.5, 1.28], [8.66, 6.52, 8.73], [9.83, 1.5, 1.46], [4.0, 8.62, 5.44], [3.45, 4.58, 9.97], [7.4, 9.73, 9.7], [3.45, 5.71, 4.54], [4.39, 6.91, 0.23], [2.09, 8.89, 0.69], [2.46, 1.29, 3.28], [1.33, 6.25, 9.88]], "Zr": [[9.27, 10.5, 0.05], [4.13, 1.58, 7.56], [10.14, 3.15, 0.42], [1.84, 4.49, 3.43]]}}, "density": {"method": "The volume that VASP's r²SCAN+rVV10 gave after the learned potential's quench.", "known_error": "It was 4% from the measured density (root mean square) in 45 oxide glasses and dense films.", "g_per_cm3": 8.44}, "thermal_conductivity": {"method": "Calculated by the harmonic theory of Allen and Feldman, in r²SCAN+rVV10 without spin, by our plane-wave PAW DFT code. That relaxed the cell's atoms again at its volume, to 0.003 eV/Å, and found its force constants by perturbation theory, at 500 eV and Γ. They were interpolated to 4×4×4 wavevectors, with the long-ranged forces of the Born charges. A mode's diffusivity sums its couplings to the others by the heat flux, and we gave that sum's delta function a Gaussian's standard deviation of 1.2 meV, which is four spacings of the lower half of the modes. The modes have Bose–Einstein statistics, and the structure is frozen at every temperature. Anharmonicity, the long free paths of sound waves, any electrons' heat and a film's interfaces are left out.", "known_error": "It usually reads low, and it failed its check on films. For about 55 bulk oxide glasses at room temperature, it gave a median 0.8 of the measured value, and 0.65 to 1.1 for eight in ten. About a quarter of those were measured as diffusivities, which we multiplied by our own heat capacities. For 19 oxide and nitride films the median was 0.8 too, but that range was 0.5 to 1.6, and it predicted the changes between one laboratory's films no better than assuming none. In–Zn and In–Ga–Zn oxides read 0.45 to 0.75, and no oxide of Hf or Zr could be checked. Other temperatures are nearly unchecked, and the cold values can be much lower still, as Si₃N₄'s was at 100 K.", "at_300_k_w_per_m_k": 0.846, "along_x_y_and_z_at_300_k_w_per_m_k": [0.809, 0.796, 0.934], "by_temperature_w_per_m_k": {"100 K": 0.385, "150 K": 0.551, "200 K": 0.681, "250 K": 0.777, "300 K": 0.846, "400 K": 0.934, "500 K": 0.983, "600 K": 1.01}}, "dielectric_response": {"method": "Perturbation theory in r²SCAN+rVV10 by our DFT code, on a shifted 2×2×2 mesh, with the ions' part from the harmonic modes at Γ. One soft mode can dominate that part in a cell.", "known_error": "These weren't themselves checked against measurements. In 356 oxide cells both constants were a median 2% above those of a method in VASP, whose static constant erred by about 25% against measured oxides. That one was 1.6 to 1.8 times too high for five of nine films with much La or Zr, and only 0.4 to 0.6 of the four highest measured constants, those of Nb₂O₅, SrTa₂O₆, LaLuO₃ and a bismuth borate.", "electronic_dielectric_constant": 4.26, "static_dielectric_constant": 18.5, "mean_born_charges_e": {"Al": 3.03, "Hf": 4.92, "O": -2.43, "Zr": 5.06}}, "run_times": ["r²SCAN+rVV10 relaxation, perturbation theory with a field and Allen–Feldman sums in our DFT code (97 atoms): 817 s on 16 vCPUs (Intel Xeon)."]}